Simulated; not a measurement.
{"formula": "VOCl", "space_group": "Pmmn", "property": "the gap and the moments in a hybrid functional", "method": {"name": "a hybrid functional, starting from the crystal as relaxed in r²SCAN+U+rVV10 (U = 1 eV on V)", "program": "dft", "settings": {"hybrid": "r2SCANh"}, "run_in": "r²SCANh", "as_run": ["The DFT code calculated the crystal as relaxed in r²SCAN+U+rVV10, with no atom moved and in its magnetic order, in r²SCANh, which has 10% exact exchange at every range, with the rest of exchange and correlation from r²SCAN."], "in_general": "Bands and any moments are made self-consistent in the hybrid from the ground state's magnetic order, with atoms held and without spin–orbit coupling. The less a crystal screens, the more exact exchange it needs. In our tests against 125 nonmagnetic solids' measured gaps, HSE06 was mostly nearer where PBE0 gave under 5 eV, which averaged 0.5 too wide. PBE0 was nearer above. Beyond 6.5 eV both fell short. The DFT code gives the levels and the moments, and our own scripts find the band edges among them."}, "structure": {"origin_choice": 2, "cell": {"a": 3.31, "b": 3.753, "c": 7.917}, "sites": [["V", "2a", 0.25, 0.25, 0.1166], ["O", "2b", 0.25, 0.75, 0.0457], ["Cl", "2b", 0.25, 0.75, 0.6687]], "relaxed_in": "r²SCAN+U+rVV10 (U = 1 eV on V)", "starting_structure": "a measured one from the Crystallography Open Database"}, "values": {"band_gap_by_r²SCANh_in_eV": 2.3}, "notes_on_the_results": {"notes": ["The DFT code calculated the crystal as relaxed in r²SCAN+U+rVV10, with no atom moved and in its magnetic order, in r²SCANh, which has 10% exact exchange at every range, with the rest of exchange and correlation from r²SCAN.", "Band gap (r²SCANh): 2.30 eV, indirect. The least direct gap is 2.36 eV. That is in the zone of the magnetic cell, which is twice as large as the crystal's primitive cell and folds its bands. r²SCAN+U+rVV10's own gap is 1.56 eV, and its least direct gap is 1.62 eV.", "Moments in r²SCANh: V 1.52 (1.51 before) μB, with a net moment of 0.00 μB per formula unit."]}, "run_times": {"this_calculation": ["r²SCANh single point with band energies (12 atoms, 40 k-points, bands at 8 k-points, spin-polarised): 29 s on 16 vCPUs (AMD EPYC)."]}}